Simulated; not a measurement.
{"formula": "Mn10CuGe5", "space_group": "I422", "property": "altermagnetism and spin splitting", "method": {"name": "r²SCAN", "program": "dft", "known_error": "Its classing of a given order agreed with a second analysis for all 137 antiferromagnets in our tests, so it is as sure as the calculated order and structure."}, "notes": ["The remaining notes are on the crystal's structure and ground state.", "A non-collinear magnetic order, of which none was calculated, may be lower.", "r²SCAN can give a metal moments that are too large, or that the real one lacks, and can choose the wrong order.", "r²SCAN's large moments on Mn made several metals' volumes over 5% too large in our tests."], "structure": {"cell": {"a": 9.574, "c": 5.019}, "sites": [["Mn", "4c", 0, 0.5, 0], ["Mn", "16k", 0.0739, 0.2229, 0.2477], ["Cu", "2a", 0, 0, 0], ["Ge", "2b", 0, 0, 0.5], ["Ge", "8j", 0.1638, 0.6638, 0.25]], "relaxed_in": "r²SCAN", "starting_structure": "a calculated one from the Alexandria database"}, "values": {"is_altermagnet": false, "largest_spin_moment_within_a_sphere_μB": 3.58, "best_other_order_less_best_altermagnet_meV_per_magnetic_atom": -27}, "ground_state": {"method": "r²SCAN", "program": "dft", "energy_above_hull_meV_per_atom": 21, "magnetic_order": "antiferromagnetic"}, "notes_on_the_results": {"notes": ["In the calculated order, spins are opposed in all of the Mn1–Mn1 pairs at 2.51 Å and in all of the Mn2–Mn2 pairs at 2.75 Å. An element's sites are numbered as they come in the structure. The real crystal's pattern can be another.", "It isn't an altermagnet, since a translation takes one spin's atoms to the other's, which makes the two spins' bands the same at every k-point. Of the orders that were searched, the best altermagnet lies 27 meV per Mn higher. That compares the best order of each sort on the structure and k-points of the search's rougher runs, and so leaves out what each gains by relaxing."]}}